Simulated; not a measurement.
{"formula": "Tl2HgBr2Cl2", "space_group": "C2/m", "property": "refractive index and optical absorption", "method": {"name": "r²SCAN+rVV10 by independent particles, moved to HSE06's gap, without excitons, local fields, phonons or spin–orbit coupling", "program": "dft", "known_error": "In our tests on 54 crystals with direct gaps over 1.2 eV, it missed the refractive index measured below the gap by 3% on average, while Abbe numbers were about a quarter too high, and absorption near the edge was often only half the measured."}, "notes": ["If p, d or f levels of Tl and Hg form a band edge, spin–orbit coupling mixes them, which can brighten a weak or forbidden transition, though not one that parity forbids, and can shrink the spread between polarisations.", "The onsets share the error of HSE06's gap. In our tests on 150 semiconductors to which it gave 1 to 4 eV, HSE06 missed the measured gap by 0.3 eV on average, and was up to about 1 eV too narrow in ionic ones.", "In our tests on five halides of Tl or Pb, HSE06's gap with the coupling was 0.4 to 1.0 eV narrower than the measured one.", "Coordinates of k are in the reciprocal axes of the conventional cell.", "The remaining notes are on the crystal's structure and ground state.", "Without spin–orbit coupling, the gap in r²SCAN+rVV10 of a halide of Tl or Pb is typically about 10% too narrow."], "caution": "Some of these results are doubtful; see the notes after them.", "structure": {"cell": {"a": 15.531, "b": 4.215, "c": 7.638, "beta": 120.31}, "sites": [["Tl", "4i", 0.1473, 0, 0.6115], ["Hg", "2a", 0, 0, 0], ["Br", "4i", 0.4782, 0, 0.231], ["Cl", "4i", 0.19, 0, 0.2485]], "relaxed_in": "r²SCAN+rVV10", "starting_structure": "a calculated one from the Alexandria database"}, "values": {"refractive_index_at_long_wavelengths": 2.18, "electronic_permittivity": 4.76, "refractive_index_at_589_nm": 2.31, "refractive_index_at_589_nm_by_polarisation": {"nearly perpendicular to the ab plane": 2.23, "at 5° from a": 2.34, "along b": 2.37}, "birefringence_at_long_wavelengths": 0.094, "birefringence_at_589_nm": 0.132, "abbe_number": null, "onset_of_direct_absorption_at_1_per_μm_eV": 2.81, "onset_above_band_gap_eV": 0.27, "onset_of_direct_absorption_at_10_per_μm_eV": 3.42, "direct_absorption_at_589_nm_per_μm": 0, "efficiency_of_an_ideal_solar_cell_0.5_μm_thick_by_direct_absorption_percent": 6.7}, "ground_state": {"method": "r²SCAN+rVV10", "program": "dft", "energy_above_hull_meV_per_atom": 39, "magnetic_order": "none"}, "notes_on_the_results": {"notes": ["Every transition is moved up by 0.55 eV, which makes the least direct gap 2.55 eV, as in HSE06. That is also its band gap, to within 0.02 eV.", "The transition across r²SCAN+rVV10's least direct gap, at the zone-boundary point k = (1, 0, 0), is forbidden or nearly so: its Kane energy 2|p|²/m is under 0.01 eV. The first transition at that point whose mean Kane energy is 1 eV or more lies 0.29 eV higher.", "Some polarisation reaches 1 per μm at 2.79 eV, and at 3.10 eV all of them do, a spread of 0.32 eV. The first polarisation lies along b and the last at 12° from c, 90° apart.", "Up to 10 eV, the mean ε₂, smoothed by 0.1 eV, has a peak of 7.0 at 6.2 eV.", "The mean index rises by 0.1359 from 656 to 486 nm, for an Abbe number of 9.7, which doesn't count, since the crystal absorbs at or near those wavelengths.", "Sunlight (AM1.5G) offers 5.8 mA/cm² above the band gap of 2.53 eV, of which a film 500 nm thick on a mirror, with no reflection at its front, absorbs 3.3. With only the radiative loss of a perfect absorber with that gap, a film's efficiency would be 6.7%.", "Spin–orbit coupling, which is left out, narrows the least direct gap by 0.07 eV, and may move the onsets by as much."]}, "run_times": {"this_property": ["HSE06 single point with band energies (7 atoms, 48 k-points, bands at 4 k-points): 18 s on 16 vCPUs (Intel Xeon).", "r²SCAN+rVV10 single point with independent-particle optics (7 atoms, 96 k-points, 48-point k-mesh for the optics, 76 bands, k·p interpolation between the k-points): 54 s on 4 vCPUs (Intel Xeon).", "r²SCAN+rVV10 single point with independent-particle optics (7 atoms, 96 k-points, 1 k-point for the optics, 14 empty bands): 30 s on 4 vCPUs (Intel Xeon).", "Together these used 10 vCPU-minutes."]}}